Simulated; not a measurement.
{"film": "amorphous La₂O₃", "gas": "H₂O", "bond": "La–O", "reaction": "La–O + H₂O → La–OH + H–O", "method": "Plane-wave PAW DFT in VASP 6.6.1, at Γ, in fixed periodic cells with one molecule and no spin. The learned potential PET-MAD, with D3(BJ), proposed paths from each bond's roomiest sides, chose the bonds that DFT repeats, and chose the optimiser's steps. r²SCAN+rVV10 converged every minimum and saddle on its own forces at 400 eV, and relaxed down both sides of each saddle. Vibrations, and the energies that an outcome or a doubt quotes, are also at those settings. The other energies are single points at those structures, at 600 eV and with harder PAW datasets for most non-metals, in r²SCAN+rVV10, r²SCAN, rev-vdW-DF2 and PBE0-D3(BJ), of which the last three may prefer other structures. The top and the products were also tried as a triplet and with opposed spins, in r²SCAN+rVV10.", "cells": "The film is modelled by 6 periodic cells, with no surface, which were chosen from 9 for a low energy and a wide gap. First the learned potential PET-MAD-S 1.6 quenched them from the melt at a median of about 400 K/ps, with springs to keep hot anions from pairing. r²SCAN, in an earlier build of our DFT code, then aged each by keeping whichever of over 100 local disturbances lowered it, and r²SCAN+rVV10 relaxed it to zero stress. This record uses 3 of them, with their atoms relaxed again in VASP.", "atoms_in_a_cell": {"La": 42, "O": 63}, "check_against_measurements": "These reactions missed our check against the literature, which is thin, and covers only H₂O and H₂ at Si–O, Ge–O, Si–Si and Si–N. With zero-point energies, r²SCAN+rVV10's lowest energies of reaction were 0.5 to 1.6 eV under four measured enthalpies, in silica, a sodium silicate and amorphous silicon, with one sign right. That mean error of 1.1 eV, or 530% of their size, misses both our first mark of 35% and the looser 0.3 eV that replaced it. Looking afterwards, we found each measured value between our lowest and typical ones, so these quickly made cells' most strained bonds are probably weaker than those that such measurements see. Only two of three measured orders were right, as H₂ came out harder to free from silicon than from its nitride. Two barriers met their mark of 25% on average, which says little: H₂'s release from silicon was 36% too high, and SiO₂'s typical barrier for H₂O matched a value that a model only extrapolates from the growth of cracks.", "known_errors": "In 14 such reactions of small molecules, all four functionals put the top too low against CCSD(T), by 0.16 to 0.23 eV on average (12 to 18%). So their agreement doesn't bound the error, and a rate may be 10³ to 10⁴ times too high at 25 °C, though tunnelling would raise the true one. Their energies of reaction were 0.03 to 0.05 eV off (4 to 8%). At 26 bonds in films, none of them a sulphide or selenide, our second DFT code agreed in r²SCAN+rVV10 to about 0.01 eV (1 to 2%). So did a 2×2×2 mesh, but for In₂O₃ and silicon's Si–Si, where it was 0.05 to 0.08 eV higher (3 to 13%). The search can miss the molecule's lowest pose near a bond, which leaves a barrier too low. The rest is by the learned potential. In a cell twice as wide, tops moved by 0.05 eV on average (3%) and products by 0.08 eV (13%), mostly down. The choice of random bonds leaves a typical value unsure by about 0.2 eV (11% of a top, and 27% of an energy of reaction), and a lowest value depends on these cells' few most strained bonds. The search is less sure in a film with a metal. In three of six such cases, twice the effort found a top or products 0.3 to 0.4 eV lower (about half the lowest values' mean size). It moved medians by up to 0.4 eV (45% of their mean size) for H₂O, and by up to 1.9 eV (160%) for HBr in Al₂O₃, so a large molecule's typical values in a dense film mean little.", "definitions": "The molecule H–Y splits across one of the film's bonds M–X, to give M–Y and X–H. Here M is La, X is O, and Y is the molecule's O. At a metal, Y usually ends among several cations, of which M is only one and needn't be the nearest, so a film's different bonds can give much the same products. Energies over the free gas include the strain of making room in a cell of fixed volume, which a surface would spare, and which can outweigh the bonds' own energies in a dense film or for a large molecule. The molecule reacts alone, inside the film. A second molecule, a surface, a charge or a radical can lower the barrier greatly. Other reactions, as where H goes to an atom that isn't bonded to M, weren't searched, and may be easier or end lower. These products too may lie lower once they have moved further apart. The top is the path's highest saddle, and the barrier counts from the lowest minimum found before it, which is usually the intact molecule near the bond or bound to M. Its way through the film to that minimum isn't included, and may be the slower step. The potential also proposed other forms of the molecule and of the products near the path's two ends, and the ways between those and the path weren't followed. The energy of reaction is that of the products' lowest form found. Where the film relaxed lower once the gas was taken away, energies count from that. Rates are for one bond, by harmonic transition-state theory, with no tunnelling or back reaction. Only the molecule, M, X and X's own H vibrate, none more softly than 60 cm⁻¹. A prefactor goes with the barrier as given, and so holds the zero-point term. The rate at 1 bar is the rate once there times the chance that a molecule is there, in equilibrium with an ideal gas, and free energies have each gas at 1 bar. The film needn't last at these temperatures.", "search": "The cells have 752 such bonds. The potential searched 24 at random, and 24 more whose tops or products were their cell's lowest in a quicker look at the rest. At the random ones it found products that didn't last at 10, other bonds reacting too or instead at 10, a saddle at 2, the molecule splitting at another bond first at 1 and no path at 1. Those counts aren't DFT's. At each bond with a barrier the potential then tried eight more poses of the intact molecule, and any in which the film had moved far or settled was passed over. DFT relaxed the lowest if it looked likely to add at least 0.08 eV and a tenth to the barrier, beyond any lasting change of the film at the path's start. ", "summary_eV": {"the lowest top over the free gas": {"r²SCAN+rVV10": -1.46, "r²SCAN": -1.21, "rev-vdW-DF2": -1.3, "PBE0-D3(BJ)": -1.41, "note": "Of the 4 bonds studied, the molecule splits at another bond first at 1 and falls apart with no barrier once it's put there at 1. The lowest start with no barrier lies about 1.1 eV under the free gas, in r²SCAN+rVV10. M and X stay bonded."}, "the barrier at the bond with the lowest top": {"r²SCAN+rVV10": 0.04, "r²SCAN": 0.04, "rev-vdW-DF2": 0.04, "PBE0-D3(BJ)": 0.05, "note": "Of the 4 bonds studied, the molecule splits at another bond first at 1 and falls apart with no barrier once it's put there at 1. M and X stay bonded."}, "the lowest energy of reaction": {"r²SCAN+rVV10": -2.15, "r²SCAN": -1.9, "rev-vdW-DF2": -1.89, "PBE0-D3(BJ)": -2.18, "note": "M and X stay bonded."}, "a typical top over the free gas": {"note": "Of the 2 typical bonds studied, the molecule splits at another bond first at 1."}, "a typical barrier": {"note": "None is given at a metal, where it would mostly measure dragging a bound molecule from another cation to a crowded bond."}, "a typical energy of reaction": {"r²SCAN+rVV10": -1.4, "r²SCAN": -1.14, "rev-vdW-DF2": -1.17, "PBE0-D3(BJ)": -1.32, "note": "It's over 2 bonds. The potential found a path of this reaction's own at only 2 of 24 random bonds. M and X stay bonded at 2 of them."}}, "methods_agree_on": {"the sign of the lowest energy of reaction": true, "the sign of a typical energy of reaction": true, "the order of the bonds' tops": true, "the order of their energies of reaction": true}, "bonds": [{"cell": 1, "atoms_M_and_X": [19, 60], "chosen_for": "being typical", "outcome": "By DFT, the molecule splits at another bond first, so only these products are given, as DFT relaxed them from the potential's. M and X stay bonded in the products.", "over_the_free_gas_and_the_bare_film_eV": {"products": {"r²SCAN+rVV10": -1.75, "r²SCAN": -1.49, "rev-vdW-DF2": -1.51, "PBE0-D3(BJ)": -1.65}}, "r²SCAN+rVV10": {"zero-point_energies_to_add_eV": {"products": 0.1}, "bare_film": {"M's_neighbours_Å": "O 2.35, O 2.40, O 2.41, O 2.44, O 2.50, O 2.50", "X's_neighbours_Å": "La 2.29, La 2.35, La 2.67, La 2.75", "angles_at_X_from_M_degrees": [92, 100, 159], "distances_Å": {"M–X": 2.35}, "Bader_charges": {"M": 2.06, "X": -1.38}, "gap_at_Γ_eV": {"r²SCAN+rVV10": 3.77, "PBE0-D3(BJ)": 5.65}}, "products": {"distances_Å": {"M–X": 2.57, "M–Y": 2.55, "Y–H": 3.6, "X–H": 0.99}, "Bader_charges": {"M": 2.1, "X": -1.36, "Y": -1.38, "H": 0.57}, "Y's_neighbours_Å": "H 0.99, La 2.55, La 2.57, La 2.67, La 2.79", "other_bonds_changed": {"made": {"La–O(Y)": 3}, "parted": {"La–O(X)": 1}}, "gap_at_Γ_eV": {"r²SCAN+rVV10": 3.79, "PBE0-D3(BJ)": 5.66}}, "atoms_about_M_in_the_products_Å": "La(M) 0.00 0.00 0.00; O -1.92 1.21 0.84; O 1.52 -1.83 0.49; O 1.39 -0.04 -2.01; O -1.43 -0.21 -2.01; O -1.51 -1.90 0.69; O(Y) 0.97 0.57 2.28; O(X) 1.21 2.25 0.25; H(H) 1.19 2.61 -0.67; H 0.83 -0.15 2.96; La -1.09 2.20 2.77; La 0.16 1.71 -3.34; La 3.32 1.11 -1.38; La 3.10 -1.24 2.18; La 2.71 2.46 2.28; O 2.01 3.06 -2.29; O 1.51 -1.54 3.96; O 1.01 3.24 3.61; O 4.12 2.90 0.04; O 0.33 5.41 -0.31; La 2.59 4.75 -0.52", "rates": {"25 °C": {"free_energy_of_reaction_eV": -1.2}, "400 °C": {"free_energy_of_reaction_eV": -0.57}, "900 °C": {"free_energy_of_reaction_eV": 0.22}}}}, {"cell": 1, "atoms_M_and_X": [28, 92], "chosen_for": "low products", "outcome": "Once put beside the bond, the molecule falls apart with no barrier. It was let go from a structure that the potential had relaxed with the molecule held together, which is no minimum, and which r²SCAN+rVV10 at 400 eV puts about 1.1 eV under the free gas. The products' lowest form is 0.09 eV under the path's own end. M and X stay bonded in the products.", "over_the_free_gas_and_the_bare_film_eV": {"products": {"r²SCAN+rVV10": -2.15, "r²SCAN": -1.9, "rev-vdW-DF2": -1.89, "PBE0-D3(BJ)": -2.18}}, "r²SCAN+rVV10": {"zero-point_energies_to_add_eV": {"products": 0.1}, "bare_film": {"M's_neighbours_Å": "O 2.39, O 2.40, O 2.43, O 2.48, O 2.48, O 2.64", "X's_neighbours_Å": "La 2.30, La 2.36, La 2.39", "angles_at_X_from_M_degrees": [105, 106], "distances_Å": {"M–X": 2.39}, "Bader_charges": {"M": 2.1, "X": -1.36}, "gap_at_Γ_eV": {"r²SCAN+rVV10": 3.77, "PBE0-D3(BJ)": 5.65}}, "products": {"distances_Å": {"M–X": 2.65, "M–Y": 2.61, "Y–H": 2.56, "X–H": 0.99}, "Bader_charges": {"M": 2.12, "X": -1.41, "Y": -1.33, "H": 0.63}, "Y's_neighbours_Å": "H 0.98, La 2.59, La 2.60, La 2.61, La 2.63", "other_bonds_changed": {"made": {"La–O(Y)": 3}, "parted": {"La–O": 2}}, "gap_at_Γ_eV": {"r²SCAN+rVV10": 3.83, "PBE0-D3(BJ)": 5.7}}, "atoms_about_M_in_the_products_Å": "La(M) 0.00 0.00 0.00; O -0.29 1.93 1.21; O -2.05 -0.26 1.29; O 2.34 -0.12 0.77; O 0.08 -2.31 0.88; O(Y) -1.92 1.28 -1.22; O(X) -1.12 -1.45 -1.92; H -1.55 0.82 -2.00; O 1.41 0.64 -2.17; H(H) -2.04 -1.14 -2.07; La -0.09 -3.61 -1.18; La 0.70 -1.01 -3.69; La -1.47 3.61 -0.08; La -4.05 0.39 -0.06; O -3.21 2.43 1.20; O -3.88 -0.73 -2.11; O -1.14 3.59 -2.46; La -3.22 2.36 -3.18; La -4.11 -3.10 -1.47", "rates": {"25 °C": {"free_energy_of_reaction_eV": -1.61}, "400 °C": {"free_energy_of_reaction_eV": -0.99}, "900 °C": {"free_energy_of_reaction_eV": -0.22}}}}, {"cell": 1, "atoms_M_and_X": [30, 59], "chosen_for": "being typical", "outcome": "The path has one saddle. With the rest of the film held, the reacting atoms have no unstable vibration at the top, so their softest stands in for it, and any rate is rougher. With the final settings and zero-point energies next to no barrier is left, so it has no rate. The products' lowest form is 0.51 eV under the path's own end. The products' relaxation stopped short of convergence, with a largest force of 0.06 eV/Å. M and X stay bonded in the products.", "over_the_free_gas_and_the_bare_film_eV": {"before the top": {"r²SCAN+rVV10": 0.17, "r²SCAN": 0.43, "rev-vdW-DF2": 0.35, "PBE0-D3(BJ)": 0.23}, "top": {"r²SCAN+rVV10": 0.2, "r²SCAN": 0.45, "rev-vdW-DF2": 0.39, "PBE0-D3(BJ)": 0.21}, "products": {"r²SCAN+rVV10": -1.06, "r²SCAN": -0.8, "rev-vdW-DF2": -0.84, "PBE0-D3(BJ)": -0.99}}, "barrier_eV": {"r²SCAN+rVV10": 0.04, "r²SCAN": 0.03, "rev-vdW-DF2": 0.04, "PBE0-D3(BJ)": -0.02}, "r²SCAN+rVV10": {"zero-point_energies_to_add_eV": {"before the top": 0.09, "top": 0.06, "products": 0.1}, "bare_film": {"M's_neighbours_Å": "O 2.34, O 2.34, O 2.40, O 2.45, O 2.48, O 2.74, O 2.75", "X's_neighbours_Å": "La 2.34, La 2.40, La 2.52, La 2.52", "angles_at_X_from_M_degrees": [96, 102, 102], "distances_Å": {"M–X": 2.34}, "Bader_charges": {"M": 2.07, "X": -1.38}, "gap_at_Γ_eV": {"r²SCAN+rVV10": 3.77, "PBE0-D3(BJ)": 5.65}}, "before the top": {"distances_Å": {"M–X": 2.43, "M–Y": 2.77, "Y–H": 1.04, "X–H": 1.42}, "Bader_charges": {"M": 2.09, "X": -1.37, "Y": -1.34, "H": 0.62}, "Y's_neighbours_Å": "H 1.02, H 1.04, La 2.73, La 2.77, La 2.94, La 3.08, La 3.11", "other_bonds_changed": {"made": {"La–O(Y)": 1}}, "gap_at_Γ_eV": {"r²SCAN+rVV10": 3.84, "PBE0-D3(BJ)": 5.7}}, "top": {"distances_Å": {"M–X": 2.44, "M–Y": 2.94, "Y–H": 1.31, "X–H": 1.08}, "Bader_charges": {"M": 2.09, "X": -1.39, "Y": -1.33, "H": 0.62}, "other_bonds_changed": {"made": {"La–O(Y)": 3}}, "gap_at_Γ_eV": {"r²SCAN+rVV10": 3.83, "PBE0-D3(BJ)": 5.69}}, "products": {"distances_Å": {"M–X": 2.74, "M–Y": 2.91, "Y–H": 1.87, "X–H": 0.98}, "Bader_charges": {"M": 2.06, "X": -1.36, "Y": -1.38, "H": 0.59}, "Y's_neighbours_Å": "H 0.98, La 2.58, La 2.58, La 2.58, La 2.91", "other_bonds_changed": {"made": {"La–O(Y)": 3, "La–O": 5, "La–O(X)": 1}, "parted": {"La–O": 5, "La(M)–O": 1}}, "gap_at_Γ_eV": {"r²SCAN+rVV10": 3.85, "PBE0-D3(BJ)": 5.72}}, "atoms_about_M_at_the_top_Å": "La(M) 0.00 0.00 0.00; O 1.54 1.02 -1.43; O 0.75 1.84 1.32; O(X) -1.98 -1.30 -0.57; O 1.27 -1.18 1.72; H(H) -1.55 -1.18 -1.56; O -1.31 1.88 -1.01; O 0.99 -2.18 -1.11; O -1.54 -0.03 2.30; O(Y) -0.88 -0.91 -2.65; H -0.91 0.00 -2.99; La -0.98 -3.63 -0.30; La -3.34 -1.15 1.33; La -3.21 0.71 -2.12; O -1.84 -3.01 1.81; La 0.77 -2.98 -3.27; O -1.61 1.30 -3.99; O 1.07 -0.79 -4.49; O -4.73 -1.26 -0.80; O -3.48 -0.89 -4.00; O -1.31 -3.14 -4.26; La -1.34 -0.77 -5.27", "rates": {"25 °C": {"free_energy_of_reaction_eV": -0.51}, "400 °C": {"free_energy_of_reaction_eV": 0.11}, "900 °C": {"free_energy_of_reaction_eV": 0.9}}}}, {"cell": 3, "atoms_M_and_X": [12, 88], "chosen_for": "a low top", "outcome": "The path has one saddle. With the final settings and zero-point energies next to no barrier is left, so it has no rate. M and X stay bonded in the products.", "over_the_free_gas_and_the_bare_film_eV": {"before the top": {"r²SCAN+rVV10": -1.5, "r²SCAN": -1.25, "rev-vdW-DF2": -1.34, "PBE0-D3(BJ)": -1.45}, "top": {"r²SCAN+rVV10": -1.46, "r²SCAN": -1.21, "rev-vdW-DF2": -1.3, "PBE0-D3(BJ)": -1.41}, "products": {"r²SCAN+rVV10": -1.63, "r²SCAN": -1.39, "rev-vdW-DF2": -1.43, "PBE0-D3(BJ)": -1.61}}, "barrier_eV": {"r²SCAN+rVV10": 0.04, "r²SCAN": 0.04, "rev-vdW-DF2": 0.04, "PBE0-D3(BJ)": 0.05}, "r²SCAN+rVV10": {"zero-point_energies_to_add_eV": {"before the top": 0.07, "top": -0.01, "products": 0.09}, "top's_imaginary_wavenumber_with_the_rest_of_the_film_held_per_cm": 287, "bare_film": {"M's_neighbours_Å": "O 2.38, O 2.42, O 2.45, O 2.47, O 2.48, O 2.58", "X's_neighbours_Å": "La 2.36, La 2.45, La 2.48, La 2.63", "angles_at_X_from_M_degrees": [91, 102, 152], "distances_Å": {"M–X": 2.45}, "Bader_charges": {"M": 2.1, "X": -1.38}, "gap_at_Γ_eV": {"r²SCAN+rVV10": 3.56, "PBE0-D3(BJ)": 5.41}}, "before the top": {"distances_Å": {"M–X": 2.54, "M–Y": 2.87, "Y–H": 1.01, "X–H": 1.68}, "Bader_charges": {"M": 2.12, "X": -1.38, "Y": -1.37, "H": 0.63}, "Y's_neighbours_Å": "H 1.01, H 1.04, La 2.59, La 2.87", "other_bonds_changed": {"made": {"La–O(Y)": 1}}, "gap_at_Γ_eV": {"r²SCAN+rVV10": 3.58, "PBE0-D3(BJ)": 5.43}}, "top": {"distances_Å": {"M–X": 2.58, "M–Y": 2.77, "Y–H": 1.14, "X–H": 1.31}, "Bader_charges": {"M": 2.12, "X": -1.38, "Y": -1.38, "H": 0.61}, "other_bonds_changed": {"made": {"La–O(Y)": 1}}, "gap_at_Γ_eV": {"r²SCAN+rVV10": 3.59, "PBE0-D3(BJ)": 5.43}}, "products": {"distances_Å": {"M–X": 2.64, "M–Y": 2.65, "Y–H": 1.62, "X–H": 1.01}, "Bader_charges": {"M": 2.13, "X": -1.4, "Y": -1.37, "H": 0.62}, "Y's_neighbours_Å": "H 0.99, La 2.43, La 2.65", "other_bonds_changed": {"made": {"La–O(Y)": 1}}, "gap_at_Γ_eV": {"r²SCAN+rVV10": 3.59, "PBE0-D3(BJ)": 5.43}}, "atoms_about_M_at_the_top_Å": "La(M) 0.00 0.00 0.00; O -1.61 1.72 -0.52; O 0.31 -2.36 0.47; O -1.13 -1.17 -1.81; O 1.53 0.67 -1.83; H(H) 1.61 0.63 1.86; O -1.87 -0.53 1.68; O(X) 0.72 1.60 1.90; O(Y) 2.26 -0.26 1.59; H 2.36 -0.90 2.35; La -0.64 3.60 0.66; La -0.89 0.98 3.60; O -2.05 2.48 2.27; La 4.63 0.26 0.86; O 2.85 -1.98 3.60; La 2.30 2.91 3.38", "rates": {"25 °C": {"free_energy_of_reaction_eV": -1.1}, "400 °C": {"free_energy_of_reaction_eV": -0.48}, "900 °C": {"free_energy_of_reaction_eV": 0.3}}}}, {"cell": 3, "atoms_M_and_X": [31, 66], "chosen_for": "a low top", "no_result": "r²SCAN+rVV10 gave no result here. The search hadn't ended after 42 DFT calculations."}, {"cell": 3, "atoms_M_and_X": [35, 53], "chosen_for": "a low top", "no_result": "r²SCAN+rVV10 gave no result here. The search hadn't ended after 37 DFT calculations."}], "run_times": ["r²SCAN+rVV10 relaxation of the film alone, in VASP, 3 runs (105 atoms): 700 to 2,039 s each on 16 vCPUs (AMD EPYC).", "a search for the reaction's paths with the learned potential PET-MAD and D3(BJ), 3 runs (108 atoms): 5,155 to 7,653 s each on 8 vCPUs (AMD EPYC).", "r²SCAN+rVV10 search for the saddle and its two sides, in VASP, with the learned potential PET-MAD choosing the steps, 6 runs (108 atoms): 2,232 to 29,091 s each on 16 vCPUs (AMD EPYC, Intel Xeon).", "r²SCAN+rVV10 relaxation of the products, in VASP, with the learned potential PET-MAD choosing the steps, 7 runs (108 atoms): 551 to 7,034 s each on 16 vCPUs (AMD EPYC).", "r²SCAN+rVV10 relaxation of the film once the gas is taken out, in VASP, with the learned potential PET-MAD choosing the steps, 5 runs (105 atoms): 1,057 to 2,260 s each on 16 vCPUs (AMD EPYC, Intel Xeon).", "a search for the molecule's other poses with the learned potential PET-MAD and D3(BJ), 2 runs (108 atoms): 92 to 128 s each on 4 vCPUs (AMD EPYC).", "single points in r²SCAN+rVV10, then rev-vdW-DF2, then r²SCAN, then PBE0-D3(BJ), in VASP, 11 runs (3 to 108 atoms): 158 to 15,076 s each on 16 vCPUs (AMD EPYC, Intel Xeon).", "r²SCAN+rVV10 vibrations of the reacting atoms, by finite differences, in VASP, 12 runs (105 to 108 atoms): 2,058 to 6,314 s each on 16 vCPUs (AMD EPYC, Intel Xeon).", "r²SCAN+rVV10 single points with no spin, opposed spins and as a triplet, in VASP, 6 runs (108 atoms): 2,173 to 3,912 s each on 16 vCPUs (AMD EPYC, Intel Xeon).", "r²SCAN+rVV10 relaxation of the intact molecule, in VASP, with the learned potential PET-MAD choosing the steps (108 atoms): 525 s on 16 vCPUs (AMD EPYC).", "r²SCAN+rVV10 relaxation and vibrations of the free gas, in VASP (3 atoms): 507 s on 16 vCPUs (Intel Xeon)."]}